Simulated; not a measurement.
{"formula": "C14H12N2O4", "space_group": "P-1", "property": "band gap", "method": {"name": "HSE06, without phonons or spin–orbit coupling, but for the values that name the coupling", "program": "dft", "known_error": ""}, "notes": ["Coordinates of k are in the reciprocal axes of the conventional cell."], "values": {"band_gap_eV": 3.96, "gap_type": "indirect, but nearly direct", "valence_top_at": "zone-boundary point k = (0, 0, 0.5)", "conduction_bottom_at": "zone-boundary point k = (0, 0.5, 0)", "least_direct_gap_eV": 3.97, "least_direct_gap_at": "zone-boundary point k = (0, 0.5, 0)", "band_gap_with_spin_orbit_eV": 3.96}, "structure": {"cell": {"a": 3.745, "b": 8.785, "c": 9.513, "alpha": 108.91, "beta": 94.84, "gamma": 99.5}, "sites": [["C", "2i", 0.0572, 0.4972, 0.2109], ["C", "2i", 0.2217, 0.4302, 0.306], ["C", "2i", 0.237, 0.0551, 0.8459], ["C", "2i", 0.246, 0.758, 0.3829], ["C", "2i", 0.4109, 0.5331, 0.4471], ["C", "2i", 0.4162, 0.9656, 0.9293], ["C", "2i", 0.4207, 0.7012, 0.484], ["H", "2i", 0.0925, 0.5807, 0.8985], ["H", "2i", 0.1311, 0.2659, 0.8483], ["H", "2i", 0.1939, 0.2981, 0.2704], ["H", "2i", 0.2419, 0.8873, 0.4093], ["H", "2i", 0.3988, 0.8363, 0.8684], ["H", "2i", 0.4374, 0.2097, 0.4104], ["O", "2i", 0.063, 0.9806, 0.72], ["O", "2i", 0.2746, 0.2135, 0.9168], ["N", "2i", 0.0678, 0.6586, 0.2483]], "relaxed_in": "r²SCAN+rVV10", "starting_structure": "a measured one from the Crystallography Open Database"}, "ground_state": {"method": "r²SCAN+rVV10", "program": "dft", "energy_above_hull_meV_per_atom": 216, "band_gap_eV": 3.11, "magnetic_order": "none"}, "notes_on_the_results": {"notes": ["Spin–orbit coupling doesn't change the gap in r²SCAN on this structure, and so is taken not to change HSE06's.", "The remaining notes are on the crystal's structure and ground state.", "Its volume ends 6% smaller than in the measured structure from which it began. The calculation leaves out thermal and zero-point expansion."]}, "run_times": {"this_property": ["HSE06 single point with band energies (32 atoms, 20 k-points, bands at 6 k-points): 14 s on 16 vCPUs (AMD EPYC).", "r²SCAN single point, 2 runs (32 atoms): 5 s (36 k-points) and 13 s (160 k-points) on 16 vCPUs (AMD EPYC).", "r²SCAN single point with band energies, 2 runs (32 atoms, 36 k-points): 6 s (bands at 7 k-points) and 10 s (bands at 100 k-points) on 16 vCPUs (AMD EPYC).", "r²SCAN+SOC single point with band energies (32 atoms, 36 k-points, with a search for the band edges over many further k-points): 15 s on 16 vCPUs (AMD EPYC).", "Together these used 17 vCPU-minutes.", "Of these, the runs added for a study of the band edges with spin–orbit coupling (methods run: r²SCAN, r²SCAN+SOC) used 13 vCPU-minutes.", "A calculation may also rest on runs that weren't added for it."]}}